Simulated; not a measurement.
{"formula": "Ba3AsN", "space_group": "P6_3/mmc", "property": "spin–orbit splittings at the band edges", "method": {"name": "r²SCAN with spin–orbit coupling", "program": "dft", "known_error": "In our tests on 11 semiconductors with no atom heavier than tellurium, r²SCAN's split-off energies were typically 5% under the measured ones (in Carrier and Wei, arXiv:cond-mat/0403409), while its gaps are usually too narrow, and its spin splittings have had only one test against measurement (Sakano et al., arXiv:1205.3005)."}, "notes": ["The bands, and so the gap, were made self-consistent with spin–orbit coupling, with no atom moved.", "The crystal has an inversion, which with time reversal keeps every level twofold, so no band's spins are split."], "caution": "The crystal's structure or ground state is in some doubt; see the notes after the results.", "values": {"r²SCAN_gap_without_the_coupling_eV": 1.08, "r²SCAN_gap_with_the_coupling_eV": 1.04, "valence_top_at": "Γ", "conduction_bottom_at": "Γ", "valence_split_off_energy_eV": 0.25, "valence_spin_splitting_meV": 0, "valence_spin_splitting_coefficient_α_eV_Å": 0, "conduction_spin_splitting_meV": 0, "conduction_spin_splitting_coefficient_α_eV_Å": 0}, "structure": {"cell": {"a": 7.27, "c": 6.51}, "sites": [["Ba", "6h", 0.8351, 0.6702, 0.25], ["As", "2c", "1/3", "2/3", 0.25], ["N", "2a", 0, 0, 0]], "relaxed_in": "r²SCAN+rVV10", "starting_structure": "a calculated one from the Open Quantum Materials Database"}, "ground_state": {"method": "r²SCAN+rVV10", "program": "dft", "energy_above_hull_meV_per_atom": 0, "magnetic_order": "none"}, "notes_on_the_results": {"notes": ["Without the coupling, the valence edge at Γ has three levels within 211 meV. With it, the second pair of levels there lies 159 meV lower than the first, and the third 371 meV lower. That fits one threefold level which the crystal field has split, with a split-off energy of 249 meV, though the levels' orbitals weren't examined.", "Without the coupling, the conduction edge isn't a threefold level that lies clear of the other bands, so it gets no split-off energy.", "The remaining notes are on the crystal's structure and ground state.", "At its size, the gap in r²SCAN+rVV10 is typically 20 to 40% too narrow, by our tests, and can be under half the real one."]}, "run_times": {"this_property": ["r²SCAN single point, 2 runs (10 atoms): 9 s (4×4×4 k-mesh) and 9 s (150 k-points) on 4 vCPUs (AMD EPYC).", "r²SCAN single point with band energies, 2 runs (10 atoms, 4×4×4 k-mesh): 8 s (bands at 3 k-points) and 15 s (bands at 40 k-points) on 4 vCPUs (AMD EPYC).", "r²SCAN+SOC single point with band energies (10 atoms, 4×4×4 k-mesh, with a search for the band edges over many further k-points): 15 s on 16 vCPUs (AMD EPYC).", "Together these used 6.7 vCPU-minutes."]}}